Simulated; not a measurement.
{"formula": "Cu2NiSnSe4", "space_group": "P1", "property": "magnetic ground state among collinear orders", "method": {"name": "r²SCAN", "program": "dft", "known_error": "On insulators without a U in our tests, it told rightly whether a magnet has a net moment or is an antiferromagnet in 124 of 135, missed measured ordered moments by 0.4 μB on average, and gave an order to 9 of 22 that really have none. Its competing phases and elements may have used any of our builds. Put on one zero, their energies agreed within 0.13 meV per atom in nine of ten, but about one magnetic run in fifty ended in another state."}, "notes": ["The moments are spins alone, and a site's is that within a sphere whose radius is about 0.4 of its atom's shortest bond.", "A label such as Cu4 counts that element's sites, in the structure's order.", "The values with spin–orbit coupling rest on a further run, with no atom moved and the spins started along c. All the others leave it out."], "caution": "Some of these results are doubtful; see the notes after them.", "values": {"magnetic_order": "antiferromagnetic", "kind_of_order_is_decided_in_this_method": true, "net_moment_μB_per_formula_unit": 0.0, "site_moments_μB": {"Cu4": [0.03, -0.03], "Ni2": [1.21, -1.21], "Ni1": [1.22, -1.22], "Se1": [0.05, -0.05], "Se7": [0.08, -0.08], "Se6": [0.05, -0.05], "Se5": [0.04, -0.04], "Se4": [0.07, -0.07], "Se3": [0.04, -0.04]}, "with_spin_orbit": {"sizes_of_spin_moments_μB": {"Ni": 1.21}}, "without_it_on_the_same_k_points": {"sizes_of_spin_moments_μB": {"Ni": 1.21}}, "list_of_orders_from_another_structure_or_filling": [{"order": "spins opposed in all of the Ni–Ni pairs at 5.64 Å and half at 6.87 Å", "energy_meV_per_magnetic_atom": -56}, {"order": "the ground state's order (spins opposed in 3/4 of the Ni–Ni pairs at 5.64 Å and half at 6.87 Å)", "energy_meV_per_magnetic_atom": -56}, {"order": "spins opposed in half of the Ni–Ni pairs at 5.64 Å and half at 6.87 Å", "energy_meV_per_magnetic_atom": -55}, {"order": "spins opposed in half of the Ni–Ni pairs at 5.64 Å and 3/4 at 6.87 Å", "energy_meV_per_magnetic_atom": -53}, {"order": "parallel spins", "energy_meV_per_magnetic_atom": 0}]}, "structure": {"cell": {"a": 5.675, "b": 6.835, "c": 10.575, "alpha": 77.96, "beta": 74.47, "gamma": 65.5}, "sites": [["Cu", "1a", 0, 0, 0], ["Cu", "1a", 0.006, 0.5003, 0.4993], ["Cu", "1a", 0.2303, 0.3767, 0.1244], ["Cu", "1a", 0.2791, 0.87, 0.6264], ["Ni", "1a", 0.7418, 0.1421, 0.384], ["Ni", "1a", 0.7688, 0.6067, 0.8678], ["Sn", "1a", 0.4959, 0.7532, 0.2496], ["Sn", "1a", 0.5097, 0.2438, 0.7523], ["Se", "1a", 0.0851, 0.0805, 0.1906], ["Se", "1a", 0.1204, 0.5809, 0.681], ["Se", "1a", 0.3667, 0.4174, 0.3112], ["Se", "1a", 0.3816, 0.909, 0.8228], ["Se", "1a", 0.6218, 0.3188, 0.9543], ["Se", "1a", 0.6446, 0.8227, 0.4428], ["Se", "1a", 0.8836, 0.6875, 0.0463], ["Se", "1a", 0.9127, 0.1759, 0.557]], "relaxed_in": "r²SCAN", "starting_structure": "a calculated one from the Materials Project"}, "ground_state": {"method": "r²SCAN", "program": "dft", "energy_above_hull_meV_per_atom": 23}, "notes_on_the_results": {"notes": ["By their coarse meshes of k-points, the list's energies can be several meV off.", "The crystal's relaxation began in space group I-4 with 8 atoms in the primitive cell, and didn't keep that symmetry.", "Spins are parallel out to 5.63 Å, and opposed in all of the Ni1–Ni1 pairs at 5.67 Å and in all of the Ni2–Ni2 pairs at 5.67 Å. The spins form (101) layers 2.5 Å apart, two up and two down.", "This is the lowest state found from nine collinear starts. The list's distances and energies, per Ni, are from rougher runs with fewer k-points, on the structure to which parallel spins first relaxed. With the two compared states relaxed and with the full k-points, this state lies 19.4 meV per Ni below parallel spins. The order that is lowest in the list ends 20 meV per Ni above this one. The list leaves out further states, from −20 up.", "The starting structure's symmetry leaves electrons in a partly filled degenerate level, which this order's lower symmetry splits. Parallel spins weren't found with the same distortion, so the small difference between the two may hold more than a coupling of the spins.", "The list is from before parallel spins gained 116 meV per Ni, so its differences hold much of that gain, and aren't couplings of the spins.", "Calculated moments can open a gap as narrow as this crystal's in one that is really a metal, as r²SCAN's do in TaSe₂, though a real gap may also be wider."]}}